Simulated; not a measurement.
{"formula": "ZrCoZn4", "space_group": "Pmma", "property": "plasma frequency and Fermi velocity", "method": {"name": "r²SCAN", "program": "The DFT code and BoltzTraP2 26.3.1", "known_error": "In our tests on 28 metals, its plasma frequencies missed the measured ones by 13% in the median and were mostly too high, most of all in the magnets Fe and FeSn, at 1.7 and 2.6 times the measured."}, "notes": ["BoltzTraP2 interpolated the bands from 3388 irreducible k-points. The sums over the Fermi surface are at 300 K, without spin–orbit coupling, averaged over magnetic domains. The plasma frequency is Drude's, unscreened. All electrons are taken to have one mean free path λ, which isn't calculated. Correlations that make electrons heavier are left out.", "These are the figures of the magnetic order that is given, and can change much with that order.", "The remaining notes are on the crystal's structure and ground state.", "r²SCAN puts the magnetic metals Cr, Fe and Co too low in energy beside many of their compounds, so one that has been made can seem unstable, most of all where that element is among its competing phases.", "r²SCAN can give a metal moments that are too large, or that the real one lacks, and can choose the wrong order."], "structure": {"cell": {"a": 6.791, "b": 4.043, "c": 6.499}, "sites": [["Zr", "2e", 0.25, 0, 0.385], ["Co", "2e", 0.25, 0, 0.7569], ["Zn", "2a", 0, 0, 0], ["Zn", "2f", 0.25, 0.5, 0.0448], ["Zn", "4j", 0.0562, 0.5, 0.6865]], "relaxed_in": "r²SCAN", "starting_structure": "a calculated one from the Alexandria database"}, "values": {"plasma_frequency_eV": 2.45, "rms_fermi_velocity_1e5_m_per_s": 2.93, "resistivity_times_mean_free_path_1e-16_ohm_m2": 26.3, "lowest_plasma_frequency_eV": 2.1, "highest_plasma_frequency_eV": 2.74, "resistivity_times_mean_free_path_along_best_axis_1e-16_ohm_m2": 21.0, "resistivity_times_mean_free_path_along_worst_axis_1e-16_ohm_m2": 32.4}, "ground_state": {"method": "r²SCAN", "program": "dft", "energy_above_hull_meV_per_atom": 58, "magnetic_order": "antiferromagnetic"}, "notes_on_the_results": {"notes": ["The plasma frequency is 2.74 eV along b, 2.48 along c and 2.10 along a, with a root mean square of 2.45. On their own k-mesh, these sums have 0.40 states per eV and atom at the Fermi level.", "The resistivity times λ is 21.0 × 10⁻¹⁶ Ω m² along b, 28.2 along c and 32.4 along a, with a harmonic mean of 26.3."]}, "run_times": {"this_property": ["r²SCAN single point with band energies, 17 runs (24 atoms, 256 k-points, spin-polarised): from 58 s (bands at 67 k-points) to 2.9 min (bands at 320 k-points) on 16 vCPUs (AMD EPYC), summing to 40 min.", "BoltzTraP2, band interpolation and Boltzmann transport, 4 runs (24 atoms, 18 bands): from 3 s (67 irreducible k-points) to 12 s (1,234 irreducible k-points) on 4 vCPUs (AMD EPYC), summing to 25 s.", "BoltzTraP2, band interpolation and Boltzmann transport (24 atoms, 18 bands, 3,388 irreducible k-points): 44 s on 32 vCPUs (AMD EPYC).", "Together these used 11 vCPU-hours."]}}